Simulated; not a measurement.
{"formula": "LiNbO3", "space_group": "R-3", "property": "surface energy and band edges", "of": {"face": "(1 0 -1 7)", "termination": "O, with half a plane of Li at 0.33 Å, O at 0.48 Å and Nb2O2 at 1.26 Å beneath it as cut"}, "method": {"name": "r²SCAN on a slab, with HSE06 for the band edges that are marked so", "program": "dft", "known_error": "In our tests on ten faces, ionisation energies were on average 0.4 eV off in HSE06 and 0.8 in r²SCAN, and up to 1.1 and 1.7 too low (MgO), and seven faces' affinities 0.3 and 0.4 eV off on average, and up to 0.9 and 1.2; the surface energy is untested."}, "notes": ["The band edges are the crystal's own, and leave out the face's states in the gap.", "The cut isn't flat, but goes round some atoms.", "The cut breaks 20.0 Li–O (2.14 to 2.25 Å) and 3.3 Nb–O (2.13 Å) bonds per nm², for the two new faces together.", "The slab is bare and stoichiometric. A learned potential (PET-OMat) chose its cut and starting positions, from which r²SCAN relaxed it, with its middle held. A reconstruction may have been missed.", "The remaining notes are on the crystal's structure and ground state.", "A real form can lie above another if it is made at high pressure or temperature. DFT can also misrank two forms, as r²SCAN puts rutile above anatase, and hcp Co above bcc.", "In a wide-gap oxide of Ti, V, Nb, Ta, Mo or W, the gap in r²SCAN is typically 0 to 15% below the measured edge of absorption, by our tests."], "values": {"surface_energy_J_per_m2": 0.51, "ionisation_energy_eV": 7.65, "electron_affinity_eV": 3.23, "ionisation_energy_hse06_eV": 8.41, "electron_affinity_hse06_eV": 2.91, "gap_at_face_eV": 4.23, "filled_surface_states_above_valence_top_eV": 0.2, "tensile_surface_stress_averaged_over_directions_N_per_m": 0.5, "outer_atoms_move_out_from_slab_middle_A": {"O": -0.08}}, "measured": ["Measured on LiNbO3 (R3c): electron affinity 1.5 eV."], "structure": {"cell": {"a": 5.209, "c": 14.218}, "sites": [["Li", "6c", 0, 0, 0.1432], ["Nb", "6c", 0, 0, 0.3562], ["O", "18f", 0.0289, 0.3173, 0.2556]], "relaxed_in": "r²SCAN", "starting_structure": "a measured one from the Crystallography Open Database", "slab": {"atoms": 90, "thickness_A": 16.7, "surface_cell": {"a": 5.21, "b": 11.83, "gamma": 102.7}}}, "ground_state": {"method": "r²SCAN", "program": "dft", "energy_above_hull_meV_per_atom": 31, "magnetic_order": "none"}, "notes_on_the_results": {"notes": ["The remaining notes are on the crystal's structure and ground state.", "The crystal lies 31 meV per atom above another structure of this formula, a measured one (COD 2101175) in space group R3c."]}, "run_times": {"this_property": ["The learned potential PET-OMat, first guess at the structure, which DFT may not use (10 atoms): 11 s on 4 vCPUs (AMD EPYC).", "The learned potential PET-OMat, screening and relaxations of candidate slabs, 3 runs (at most 128 atoms): from 81 s (1 face) to 9.2 min (15 faces) on 16 vCPUs, summing to 13 min.", "r²SCAN relaxation in a fixed cell, 6 runs (cell with vacuum): from 7 s (30 atoms, 16 k-points, 5 steps) to 40 s (90 atoms, 8 k-points, 6 steps) on 16 vCPUs (AMD EPYC), summing to 1.9 min.", "r²SCAN single point, 6 runs: from 6 s (10 atoms, 108 k-points) to 15 s (40 atoms, 6 k-points, cell with vacuum) on 4 vCPUs (AMD EPYC), summing to 52 s.", "r²SCAN single point, 6 runs (cell with vacuum): from 7 s (50 atoms, 16 k-points) to 23 s (90 atoms, 8 k-points) on 16 vCPUs (AMD EPYC), summing to 77 s.", "r²SCAN single point with band energies, 3 runs (cell with vacuum): from 13 s (50 atoms, 16 k-points, bands at 14 k-points) to 55 s (90 atoms, 8 k-points, bands at 22 k-points) on 16 vCPUs (AMD EPYC), summing to 1.8 min.", "r²SCAN single point with band energies (10 atoms, 4×4×4 k-mesh, bands at 1 k-point): 4 s on 4 vCPUs (AMD EPYC).", "HSE06 single point with band energies (10 atoms, 4×4×4 k-mesh, bands at 3 k-points): 8 s on 16 vCPUs (AMD EPYC).", "HSE06 single point, 3 runs (cell with vacuum): from 55 s (30 atoms, 9 k-points) to 22 min (60 atoms, 6 k-points) on 16 vCPUs (AMD EPYC), summing to 27 min.", "Together these used 12 vCPU-hours.", "These runs were for 3 cuts of its faces together."]}}